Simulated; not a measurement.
{"material": "amorphous Hf₀.₈P₀.₂O₁.₈N₀.₂ on monolayer MoS₂", "family": "amorphous insulators on monolayer channels", "design": {"channel": "MoS2", "host": "Hf", "guest": "P", "share": 0.2, "nitrogen": 0.1}, "what": "one periodic stack of amorphous Hf₀.₈P₀.₂O₁.₈N₀.₂ and monolayer MoS₂, with two interfaces", "formula": "Hf30Mo12H8N8O72P8S24", "method": "A stack is periodic, with one perfect trigonal prismatic sheet of 12 formula units between the two faces of a film of the insulator. The film was melted and quenched alone by the learned potential PET-MAD, with every mass set to 25 u, and four hydrogens on each face, which extra anions balance (two H₂O in an oxide). Restraints kept it within 21 Å, the anions apart, and each hydrogen on an anion near its face. That potential, with D3's dispersion, laid the sheet on the film and set the stack's height. Then r²SCAN+rVV10 relaxed its atoms for up to about eight steps at Γ, and r²SCAN at one other k-point lined up the sheet and the film's middle by the potentials at their atoms. The insulator's edges are medians over 6 cells of the glass alone, which PET-MAD quenched and r²SCAN relaxed. They are from PBE0 with 1/ε∞ of exact exchange, in one snapshot of PET-MAD's zero-point and 300 K vibrations. The sheet is cut from the 2H crystal, as r²SCAN+rVV10 relaxes that. Its edges are the free sheet's in HSE06, each moved as spin–orbit coupling moves r²SCAN's. The code is our DFT code, but for the crystal, the spin–orbit shifts and the glass's ε∞, which are VASP's.", "check_against_measurements": {"summary": "This method failed its check, against 20 barriers for holes by photoemission on MoS₂ and WS₂ of one or more layers. A change of insulator was 1.31 eV off (root mean square), where 0.5 was allowed and predicting no change gives 1.28. The values were 1.0 eV off, and the worst, one each of TiO₂ and ZnO, 2.5 eV. Three changes of channel on silica were 0.95 eV off, against 0.57. Six conduction edges by internal photoemission were from 0.4 eV too low to 1.4 eV too high. These figures are from before hydrogen was tethered to the anions in the melt. The channel's gap, which the barrier for electrons subtracts, is unchecked, as are the density, the permittivity and the bonds.", "properties": {}}, "caveats": ["The barriers rest on the dipoles of the film's faces, which the potential and the assumed amount of hydrogen set, and the standard errors leave that out. The potential feels no long-range field, and nothing keeps a film unpolarised. So a stack's barriers are for the film's middle, between faces whose own can differ by 2 eV. An insulator that is grown on a sheet may meet it quite differently, and its screening of the sheet's gap isn't included.", "A stack has a gap if r²SCAN gives it over 0.3 eV at its one k-point. The others are averaged in, and the mean is unsound if they are the majority.", "By our own rule, a cell is partly crystallised if its cations' strongest Bragg peak is over half a perfect crystal's. Glassy ones have 0.15 to 0.4 of it, and some lie between.", "The hybrid's gaps of these glasses can miss those of real films by about 2 eV either way. Silica's is 9.9 eV against a measured 8.9 (Afanas'ev and Stesmans, 2000).", "The quick quench leaves defects in some films, such as molecules of water, or silicon with under four anions."], "against_photoemission": "This very pair wasn't compared. In the check's HfO₂ on multilayer MoS₂, the barrier for holes is 0.19 eV above the median of 2 series of measurements (whose values span 0.2 eV). Nitrogen moves the valence edge, and this design may miss by another amount.", "this_stack": {"electron_barrier_ev": 2.081, "hole_barrier_ev": 1.784, "r2scan_gap_at_one_k_point_ev": 1.937}, "mean_of_all_stacks": {"electron_barrier_ev": 2.247, "hole_barrier_ev": 1.617, "percent_with_a_gap": 81.25}, "partly_crystallised": false, "strongest_bragg_peak_of_the_cations": 0.243, "closest_pair_across_without_hydrogen": {"atoms": "S–N", "angstrom": 3.15}, "hydrogens_on_no_anion": 0, "oxygens_with_two_or_more_hydrogens": 0, "quench_ps": 15.0, "structure_from_learned_potential": {"lattice_angstrom": [[11.0, 0.0, 0.0], [-5.5, 9.526, 0.0], [0.0, 0.0, 24.328]], "sites_fractional": [["Mo", 0.1729, 0.6745, 0.0657], ["S", 0.8401, 0.3415, 0.0006], ["S", 0.8428, 0.3452, 0.1274], ["Mo", 0.3406, 0.0085, 0.066], ["S", 0.0077, 0.6763, 0.0012], ["S", 0.0054, 0.6741, 0.1293], ["Mo", 0.1738, 0.175, 0.0656], ["S", 0.8401, 0.8413, 0.002], ["S", 0.84, 0.8406, 0.1298], ["Mo", 0.34, 0.5081, 0.0653], ["S", 0.0062, 0.1736, 0.0015], ["S", 0.0064, 0.1762, 0.1292], ["Mo", 0.5057, 0.8403, 0.0666], ["S", 0.1741, 0.509, 0.0012], ["S", 0.1729, 0.5074, 0.1293], ["Mo", 0.5075, 0.342, 0.0648], ["S", 0.1741, 0.008, 0.002], ["S", 0.1734, 0.0082, 0.1297], ["Mo", 0.6733, 0.6742, 0.0657], ["S", 0.3399, 0.3417, 0.0013], ["S", 0.3422, 0.3431, 0.1287], ["Mo", 0.8402, 0.0076, 0.0662], ["S", 0.507, 0.6752, 0.0022], ["S", 0.5062, 0.6733, 0.1299], ["Mo", 0.6736, 0.1763, 0.0653], ["S", 0.3409, 0.8421, 0.0022], ["S", 0.3393, 0.8414, 0.1303], ["Mo", 0.8404, 0.509, 0.0643], ["S", 0.5063, 0.1741, 0.0015], ["S", 0.5069, 0.1768, 0.129], ["Mo", 0.0067, 0.8411, 0.0658], ["S", 0.6733, 0.5091, 0.0009], ["S", 0.6741, 0.5077, 0.1289], ["Mo", 0.0072, 0.3421, 0.0645], ["S", 0.6724, 0.007, 0.0033], ["S", 0.673, 0.0091, 0.1298], ["Hf", 0.8449, 0.8934, 0.5769], ["N", 0.8343, 0.1934, 0.6464], ["N", 0.7166, 0.2145, 0.2396], ["Hf", 0.4939, 0.7385, 0.5254], ["Hf", 0.3553, 0.3951, 0.5215], ["O", 0.6262, 0.7846, 0.5905], ["Hf", 0.5622, 0.716, 0.3249], ["O", 0.9669, 0.4481, 0.2765], ["P", 0.9102, 0.1728, 0.5934], ["P", 0.0938, 0.7724, 0.7475], ["O", 0.9631, 0.5235, 0.6269], ["Hf", 0.4132, 0.0036, 0.5981], ["O", 0.1762, 0.9581, 0.3209], ["O", 0.7389, 0.3144, 0.694], ["O", 0.0065, 0.1118, 0.6082], ["O", 0.2126, 0.1936, 0.4941], ["Hf", 0.74, 0.7356, 0.7543], ["O", 0.1439, 0.7057, 0.2497], ["Hf", 0.4198, 0.0201, 0.7351], ["O", 0.4638, 0.9412, 0.3457], ["O", 0.6981, 0.1516, 0.4637], ["N", 0.0748, 0.7987, 0.6863], ["O", 0.7851, 0.5928, 0.7133], ["O", 0.8878, 0.8583, 0.6562], ["Hf", 0.7777, 0.3368, 0.6022], ["N", 0.0635, 0.5479, 0.4588], ["O", 0.2395, 0.4779, 0.7878], ["Hf", 0.6609, 0.4005, 0.7551], ["N", 0.8698, 0.9469, 0.7812], ["Hf", 0.133, 0.5223, 0.5902], ["O", 0.8317, 0.7031, 0.566], ["O", 0.5043, 0.9661, 0.8023], ["Hf", 0.2257, 0.5499, 0.4037], ["N", 0.9642, 0.3193, 0.5596], ["O", 0.581, 0.5211, 0.7774], ["O", 0.3477, 0.0382, 0.5248], ["Hf", 0.5434, 0.202, 0.4895], ["O", 0.317, 0.0386, 0.6622], ["O", 0.9877, 0.2167, 0.4446], ["O", 0.7715, 0.0627, 0.8804], ["O", 0.3995, 0.675, 0.3665], ["O", 0.125, 0.801, 0.4628], ["O", 0.6052, 0.7323, 0.7021], ["O", 0.5923, 0.1629, 0.576], ["O", 0.175, 0.0328, 0.4142], ["N", 0.6038, 0.7613, 0.8117], ["Hf", 0.1556, 0.2249, 0.4137], ["Hf", 0.7854, 0.3317, 0.3199], ["P", 0.8264, 0.2387, 0.7082], ["O", 0.0939, 0.9463, 0.5815], ["O", 0.9637, 0.3453, 0.7347], ["O", 0.9221, 0.9141, 0.4928], ["P", 0.1664, 0.6973, 0.4871], ["Hf", 0.7802, 0.7962, 0.4283], ["O", 0.6267, 0.6265, 0.3867], ["O", 0.2243, 0.5324, 0.2722], ["O", 0.624, 0.8577, 0.4661], ["O", 0.0629, 0.6236, 0.761], ["Hf", 0.6132, 0.9957, 0.4072], ["P", 0.0135, 0.9588, 0.7926], ["O", 0.8121, 0.6246, 0.4567], ["O", 0.7649, 0.3806, 0.5175], ["Hf", 0.3813, 0.0812, 0.3485], ["O", 0.4864, 0.5119, 0.2962], ["Hf", 0.6919, 0.5223, 0.526], ["O", 0.4577, 0.0709, 0.4232], ["O", 0.0325, 0.0723, 0.3515], ["O", 0.1947, 0.2379, 0.2401], ["O", 0.4994, 0.337, 0.5341], ["O", 0.8677, 0.3867, 0.3969], ["O", 0.3776, 0.4854, 0.6904], ["O", 0.5706, 0.3561, 0.4356], ["O", 0.4034, 0.0276, 0.2605], ["O", 0.4912, 0.2118, 0.7548], ["O", 0.7756, 0.511, 0.3407], ["O", 0.0678, 0.0082, 0.8526], ["P", 0.2663, 0.3573, 0.6587], ["O", 0.1406, 0.3873, 0.654], ["Hf", 0.7022, 0.9724, 0.8115], ["O", 0.9826, 0.7942, 0.7878], ["O", 0.3699, 0.7142, 0.736], ["O", 0.2166, 0.2194, 0.6869], ["Hf", 0.1627, 0.5283, 0.7258], ["Hf", 0.886, 0.6598, 0.6422], ["O", 0.1265, 0.0355, 0.7507], ["Hf", 0.5631, 0.4257, 0.3627], ["Hf", 0.4428, 0.5966, 0.7717], ["O", 0.7235, 0.126, 0.3412], ["O", 0.115, 0.614, 0.3483], ["Hf", 0.1418, 0.9842, 0.5028], ["Hf", 0.4684, 0.7669, 0.6582], ["O", 0.7073, 0.8853, 0.37], ["P", 0.1151, 0.5819, 0.2827], ["O", 0.7979, 0.052, 0.5582], ["O", 0.3146, 0.3464, 0.6015], ["O", 0.2513, 0.6468, 0.6508], ["O", 0.3086, 0.551, 0.5487], ["Hf", 0.8977, 0.3177, 0.4714], ["P", 0.0696, 0.957, 0.3623], ["Hf", 0.2751, 0.3823, 0.2936], ["O", 0.7079, 0.4716, 0.6096], ["O", 0.5483, 0.586, 0.508], ["O", 0.7713, 0.4061, 0.8166], ["Hf", 0.9348, 0.6093, 0.3993], ["O", 0.5874, 0.8434, 0.2614], ["O", 0.5034, 0.961, 0.6729], ["O", 0.1518, 0.6968, 0.5494], ["O", 0.5661, 0.2542, 0.3238], ["O", 0.341, 0.2715, 0.3541], ["N", 0.9429, 0.8082, 0.3773], ["O", 0.74, 0.1177, 0.7472], ["O", 0.238, 0.8781, 0.7724], ["Hf", 0.1122, 0.0074, 0.6622], ["O", 0.428, 0.8368, 0.5789], ["Hf", 0.5814, 0.0125, 0.2767], ["O", 0.3169, 0.7318, 0.4682], ["O", 0.2891, 0.4313, 0.4465], ["O", 0.155, 0.3705, 0.3577], ["H", 0.8031, 0.2298, 0.2187], ["H", 0.6656, 0.2475, 0.214], ["H", 0.3178, 0.9404, 0.2512], ["H", 0.147, 0.149, 0.222], ["H", 0.167, 0.0443, 0.8577], ["H", 0.4314, 0.8762, 0.8154], ["H", 0.7689, 0.0498, 0.9194], ["H", 0.8658, 0.426, 0.8215]]}, "structure_after_r2scan": {"lattice_angstrom": [[11.0, 0.0, 0.0], [-5.5, 9.526, 0.0], [0.0, 0.0, 24.328]], "sites_fractional": [["Mo", 0.124, 0.7049, 0.0653], ["S", 0.7906, 0.3716, 0.0008], ["S", 0.7926, 0.3749, 0.1283], ["Mo", 0.2915, 0.0386, 0.066], ["S", 0.9585, 0.7063, 0.0007], ["S", 0.9576, 0.705, 0.1295], ["Mo", 0.125, 0.2056, 0.0662], ["S", 0.7913, 0.8717, 0.0016], ["S", 0.7912, 0.8716, 0.1297], ["Mo", 0.2909, 0.5387, 0.0651], ["S", 0.9589, 0.205, 0.0016], ["S", 0.9578, 0.206, 0.1299], ["Mo", 0.4567, 0.8706, 0.0654], ["S", 0.1244, 0.5389, 0.0008], ["S", 0.1241, 0.5383, 0.1293], ["Mo", 0.458, 0.3723, 0.0657], ["S", 0.1256, 0.0396, 0.0017], ["S", 0.1244, 0.038, 0.1301], ["Mo", 0.6237, 0.7052, 0.0654], ["S", 0.2909, 0.3712, 0.0014], ["S", 0.292, 0.374, 0.1299], ["Mo", 0.7911, 0.0385, 0.0657], ["S", 0.4576, 0.7052, 0.0008], ["S", 0.4565, 0.7041, 0.1298], ["Mo", 0.6243, 0.2053, 0.0655], ["S", 0.2909, 0.8723, 0.0014], ["S", 0.2903, 0.8705, 0.1299], ["Mo", 0.7914, 0.5398, 0.0646], ["S", 0.4577, 0.2052, 0.0016], ["S", 0.4583, 0.206, 0.1302], ["Mo", 0.9584, 0.8721, 0.0655], ["S", 0.6235, 0.5387, 0.001], ["S", 0.6251, 0.5394, 0.1296], ["Mo", 0.9582, 0.3723, 0.0649], ["S", 0.6237, 0.0383, 0.0016], ["S", 0.6224, 0.036, 0.1294], ["Hf", 0.862, 0.8856, 0.5766], ["N", 0.8488, 0.1857, 0.6472], ["N", 0.7253, 0.2088, 0.2402], ["Hf", 0.5097, 0.7294, 0.525], ["Hf", 0.3716, 0.3864, 0.5202], ["O", 0.6415, 0.7748, 0.5899], ["Hf", 0.578, 0.7081, 0.3243], ["O", 0.9789, 0.4358, 0.2772], ["P", 0.925, 0.1647, 0.5945], ["P", 0.1086, 0.7672, 0.7471], ["O", 0.9785, 0.5161, 0.6265], ["Hf", 0.4285, 0.9934, 0.5984], ["O", 0.1876, 0.9541, 0.3176], ["O", 0.7508, 0.3063, 0.6939], ["O", 0.021, 0.1037, 0.6101], ["O", 0.2311, 0.1837, 0.4923], ["Hf", 0.7552, 0.7289, 0.7544], ["O", 0.1537, 0.6928, 0.249], ["Hf", 0.4348, 0.0113, 0.7348], ["O", 0.4731, 0.9326, 0.3456], ["O", 0.7113, 0.1408, 0.4633], ["N", 0.0898, 0.7911, 0.6855], ["O", 0.7977, 0.5832, 0.7129], ["O", 0.9026, 0.8499, 0.6562], ["Hf", 0.7923, 0.328, 0.6025], ["N", 0.0806, 0.5378, 0.4592], ["O", 0.252, 0.4665, 0.7845], ["Hf", 0.6734, 0.393, 0.7546], ["N", 0.8804, 0.9385, 0.7833], ["Hf", 0.1478, 0.5155, 0.5889], ["O", 0.8465, 0.6947, 0.5655], ["O", 0.5151, 0.9547, 0.8026], ["Hf", 0.242, 0.5413, 0.4031], ["N", 0.9793, 0.3103, 0.56], ["O", 0.5947, 0.5137, 0.7772], ["O", 0.3616, 0.0274, 0.5251], ["Hf", 0.5573, 0.1925, 0.4901], ["O", 0.3317, 0.0299, 0.6619], ["O", 0.0063, 0.2111, 0.4446], ["O", 0.7737, 0.0363, 0.8858], ["O", 0.4164, 0.6687, 0.3664], ["O", 0.1382, 0.7896, 0.4607], ["O", 0.6195, 0.7244, 0.7021], ["O", 0.6065, 0.154, 0.5765], ["O", 0.193, 0.023, 0.4118], ["N", 0.6164, 0.7524, 0.8107], ["Hf", 0.1725, 0.2162, 0.413], ["Hf", 0.7983, 0.322, 0.3213], ["P", 0.8383, 0.2307, 0.7089], ["O", 0.1065, 0.9388, 0.5805], ["O", 0.9756, 0.339, 0.7349], ["O", 0.9385, 0.9064, 0.4919], ["P", 0.1829, 0.6888, 0.4862], ["Hf", 0.7939, 0.7887, 0.4279], ["O", 0.6419, 0.6191, 0.3865], ["O", 0.2352, 0.5187, 0.2702], ["O", 0.6393, 0.8494, 0.4658], ["O", 0.0774, 0.6189, 0.762], ["Hf", 0.623, 0.9847, 0.4068], ["P", 0.0261, 0.9533, 0.7919], ["O", 0.8274, 0.6164, 0.4564], ["O", 0.7802, 0.3717, 0.5176], ["Hf", 0.3918, 0.0735, 0.3495], ["O", 0.5023, 0.5038, 0.2961], ["Hf", 0.7072, 0.5133, 0.526], ["O", 0.4706, 0.0629, 0.4238], ["O", 0.0433, 0.0625, 0.3523], ["O", 0.2142, 0.2134, 0.2438], ["O", 0.5144, 0.3278, 0.5348], ["O", 0.8836, 0.3775, 0.3976], ["O", 0.3982, 0.4837, 0.6858], ["O", 0.5851, 0.3492, 0.4367], ["O", 0.4151, 0.0233, 0.2608], ["O", 0.5057, 0.2025, 0.755], ["O", 0.7895, 0.5007, 0.342], ["O", 0.0897, 0.0047, 0.8508], ["P", 0.282, 0.3518, 0.6572], ["O", 0.1549, 0.3795, 0.6541], ["Hf", 0.7129, 0.9619, 0.8133], ["O", 0.9946, 0.7885, 0.7864], ["O", 0.3825, 0.7063, 0.7351], ["O", 0.2393, 0.2168, 0.6866], ["Hf", 0.1735, 0.5212, 0.7248], ["Hf", 0.8998, 0.6513, 0.6419], ["O", 0.1347, 0.0295, 0.7486], ["Hf", 0.5784, 0.4185, 0.3635], ["Hf", 0.4563, 0.5874, 0.7697], ["O", 0.7332, 0.1144, 0.3415], ["O", 0.131, 0.6035, 0.3476], ["Hf", 0.1569, 0.9739, 0.5019], ["Hf", 0.4821, 0.7563, 0.6576], ["O", 0.7218, 0.877, 0.3695], ["P", 0.127, 0.5697, 0.282], ["O", 0.8139, 0.0438, 0.559], ["O", 0.322, 0.3353, 0.5991], ["O", 0.2643, 0.6381, 0.6498], ["O", 0.3221, 0.5423, 0.5467], ["Hf", 0.9105, 0.3056, 0.4717], ["P", 0.0823, 0.9475, 0.3608], ["Hf", 0.2923, 0.374, 0.2925], ["O", 0.722, 0.4628, 0.6096], ["O", 0.5644, 0.5775, 0.5079], ["O", 0.7836, 0.3982, 0.8162], ["Hf", 0.9509, 0.6012, 0.4005], ["O", 0.5983, 0.8372, 0.2618], ["O", 0.5171, 0.9511, 0.6726], ["O", 0.1684, 0.692, 0.5485], ["O", 0.5789, 0.2446, 0.3263], ["O", 0.3556, 0.2637, 0.3544], ["N", 0.9569, 0.7986, 0.3765], ["O", 0.7518, 0.1103, 0.7482], ["O", 0.251, 0.8752, 0.7724], ["Hf", 0.1292, 0.0031, 0.6614], ["O", 0.4435, 0.8273, 0.5784], ["Hf", 0.5905, 0.0044, 0.2768], ["O", 0.3341, 0.7262, 0.4672], ["O", 0.3071, 0.4231, 0.4453], ["O", 0.1745, 0.3629, 0.3567], ["H", 0.8091, 0.2303, 0.2162], ["H", 0.6655, 0.2393, 0.2187], ["H", 0.3263, 0.9396, 0.2516], ["H", 0.1668, 0.1166, 0.2549], ["H", 0.1912, 0.0509, 0.8511], ["H", 0.4422, 0.8631, 0.8144], ["H", 0.7872, 0.0025, 0.9203], ["H", 0.8831, 0.4415, 0.8217]]}, "definitions": "The barrier for holes is the channel's valence edge less the insulator's, and that for electrons is the insulator's conduction edge less the channel's. By our own rule, the glass's valence edge passes over one filled level for every 20 anions, which in oxides usually puts it 0.2 to 0.7 eV under the highest, and with nitrogen can put it further. Its conduction edge passes over up to as many empty levels that are spread over fewer than ten atoms.", "run_times": ["r²SCAN and HSE06 on the channel in our DFT code, 2 runs (3 to 12 atoms): 8 to 30 s each on 16 vCPUs (AMD EPYC, Intel Xeon).", "melt, quench and vibrations of the glass with PET-MAD, 6 runs (105 atoms): 2,264 to 3,047 s each on 4 vCPUs (AMD EPYC).", "r²SCAN relaxation of the glass in our DFT code, 6 runs (105 atoms): 192 to 1,246 s each on 16 vCPUs (AMD EPYC, Intel Xeon).", "levels of the glass in our DFT code, once with HSE06 and twice with dielectric-dependent PBE0, 6 runs (105 atoms): 442 to 782 s each on 16 vCPUs (AMD EPYC).", "melt and quench of the film with PET-MAD, 16 runs (126 atoms): 1,918 to 2,614 s each on 4 vCPUs (AMD EPYC).", "relaxation of the sheet on the film with PET-MAD and D3, 16 runs (162 atoms): 394 to 1,033 s each on 4 vCPUs (AMD EPYC, Intel Xeon).", "r²SCAN+rVV10 relaxation of the stack in our DFT code, 16 runs (162 atoms): 95 to 273 s each on 16 vCPUs (AMD EPYC)."]}